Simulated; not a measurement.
{"formula": "K6MoP4", "space_group": "P6_3mc", "property": "spin–orbit splittings at the band edges", "method": {"name": "r²SCAN with spin–orbit coupling", "program": "dft", "known_error": "In our tests on 11 semiconductors with no atom heavier than tellurium, r²SCAN's split-off energies were typically 5% under the measured ones (in Carrier and Wei, arXiv:cond-mat/0403409), while its gaps are usually too narrow, and its spin splittings have had only one test against measurement (Sakano et al., arXiv:1205.3005)."}, "notes": ["The bands, and so the gap, were made self-consistent with spin–orbit coupling, with no atom moved."], "caution": "The crystal's structure or ground state is in some doubt; see the notes after the results.", "values": {"r²SCAN_gap_without_the_coupling_eV": 1.14, "r²SCAN_gap_with_the_coupling_eV": 1.13, "valence_top_at": "Γ", "conduction_bottom_at": "K", "valence_spin_splitting_meV": 0, "valence_spin_splitting_coefficient_α_eV_Å": "under 0.05", "conduction_spin_splitting_meV": 0}, "structure": {"cell": {"a": 9.984, "c": 7.897}, "sites": [["K", "6c", 0.1458, 0.8542, 0], ["K", "6c", 0.4683, 0.5317, 0.3151], ["Mo", "2b", "1/3", "2/3", 0.7065], ["P", "2b", "1/3", "2/3", 0.9976], ["P", "6c", 0.2058, 0.7942, 0.6137]], "relaxed_in": "r²SCAN+rVV10", "starting_structure": "a calculated one from the Alexandria database"}, "ground_state": {"method": "r²SCAN+rVV10", "program": "dft", "energy_above_hull_meV_per_atom": 0, "magnetic_order": "none"}, "notes_on_the_results": {"notes": ["Without the coupling, neither edge is a threefold level that lies clear of the other bands, so no split-off energy is given.", "Spins at the valence edge: the band's two branches lie within 1 meV of each other. Near Γ they have no splitting that is linear in k, or one with a coefficient under 0.05 eV Å. The fit gives about 0.021, which is too small to be resolved here.", "Spins at the conduction edge: the band's two branches lie within 1 meV of each other. The edge is a valley away from the k-points at which time reversal makes them meet, so it has no linear coefficient.", "The remaining notes are on the crystal's structure and ground state.", "At its size, the gap in r²SCAN+rVV10 is typically 20 to 40% too narrow, by our tests, and can be under half the real one."]}, "run_times": {"this_property": ["r²SCAN single point, 2 runs (22 atoms): 30 s (3×3×3 k-mesh) and 47 s (80 k-points) on 4 vCPUs (Intel Xeon).", "r²SCAN single point with band energies, 2 runs (22 atoms, 3×3×3 k-mesh): 7 s (bands at 18 k-points) and 9 s (bands at 41 k-points) on 16 vCPUs (AMD EPYC).", "r²SCAN+SOC single point with band energies (22 atoms, 3×3×3 k-mesh, with a search for the band edges over many further k-points): 54 s on 16 vCPUs (AMD EPYC).", "Together these used 24 vCPU-minutes."]}}